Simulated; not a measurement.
{"series": "The Si adatom on CoSi2 (fluorite)", "what_changes": "the face", "about": "These values are gathered from the members' own records, and the series may have further members that aren't given here. A pair of members is compared in the methods that have both. The methods disagree on it if two put it in opposite orders, each by more than any stated margin, and it's otherwise too close to tell if one is within that margin. Signs are counted likewise. A percentage is null where the mean size is within the margin. Agreement between methods doesn't show that they're right.", "quantities": [{"quantity": "its migration barrier in the easiest direction, in eV", "methods_and_checks": ["Plane-wave DFT, on the structures of each member's meta-GGA, which began from a learned potential's search. PBEsol and RPBE are single points. A migration barrier is the highest saddle of the lowest route found on which the defect advances without end, over the lowest form that has the same atoms, which needn't lie on that route. The faces are bare and relaxed, and are ideal cuts unless a note says otherwise. A plane's energy here is the mean of an ideal cut's two sides, so a single face of another plane can be lower. This method missed its lab check. The main method differed from 11 measured barriers of a metal's own adatom, on faces of Al, Cu, Ir, Rh and W, by 22% on average (9 too high), and gave no value for 1 more. Our limit for passing is 20%. Vacancies, formation energies and compounds' faces are unchecked."], "members": [{"member": "(111)", "note": "Its cell has 81 sites. In r²SCAN the Si adatom on (111) rests at 0 K as Si on Co's site and Co adatom, which is 0.14 eV lower, and its barrier counts from there. From the route's own lowest form its barrier is 0.82 eV in r²SCAN. In r²SCAN the Co vacancy on (111) forms for under 0.15 eV, so in equilibrium this face wouldn't stay as it was cut. In r²SCAN the Si adatom on (111) forms for under 0.15 eV, so in equilibrium this face wouldn't stay as it was cut.", "r²SCAN": 0.96, "PBEsol": 0.93, "RPBE": 0.88}, {"member": "(311)", "note": "Its cell has 85 sites. In r²SCAN the Co vacancy on (311) forms for under 0.15 eV, so in equilibrium this face wouldn't stay as it was cut. In r²SCAN the Si adatom on (311) forms for under 0.15 eV, so in equilibrium this face wouldn't stay as it was cut.", "r²SCAN": 0.79, "PBEsol": 0.72, "RPBE": 0.63}, {"member": "(331)"}]}]}